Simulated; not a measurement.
{"formula": "RbTlBeCl4", "space_group": "P2_1/m", "property": "band gap", "method": {"name": "HSE06, without phonons or spin–orbit coupling, but for the values that name the coupling", "program": "dft", "known_error": "In our tests on ten halides of Tl or Pb, HSE06 without spin–orbit coupling missed the measured gap by 0.3 eV on average, either way."}, "notes": ["HSE06's band edges were sought on its k-mesh, at points where the ground state's bands lie at or near their edges, and where its own levels pointed to a narrower gap. So a place that symmetry doesn't fix is usually taken from those bands, and is only rough.", "The change that spin–orbit coupling makes to the gap is from HSE06 made self-consistent with it.", "In our tests on five halides of Tl or Pb, HSE06's gap with the coupling was 0.4 to 1.0 eV narrower than the measured one.", "Coordinates of k are in the reciprocal axes of the conventional cell."], "values": {"band_gap_eV": 5.7, "gap_type": "indirect", "valence_top_at": "zone-boundary point k = (0, 0.5, 0.5)", "conduction_bottom_at": "zone-boundary point k = (0, 0, 0.5)", "least_direct_gap_eV": 5.84, "least_direct_gap_at": "near k = (0, 0.38, 0.5)", "band_gap_with_spin_orbit_eV": 5.34, "least_direct_gap_with_spin_orbit_eV": 5.38}, "structure": {"cell": {"a": 6.545, "b": 6.73, "c": 8.993, "beta": 109.06}, "sites": [["Rb", "2e", 0.2051, 0.25, 0.0296], ["Tl", "2e", 0.3192, 0.25, 0.5887], ["Be", "2e", 0.8256, 0.25, 0.2323], ["Cl", "2e", 0.6059, 0.25, 0.3463], ["Cl", "2e", 0.6806, 0.25, -0.008], ["Cl", "4f", -0.0197, 0.5083, 0.7069]], "relaxed_in": "r²SCAN+rVV10", "starting_structure": "a calculated one from the Alexandria database"}, "ground_state": {"method": "r²SCAN+rVV10", "program": "dft", "energy_above_hull_meV_per_atom": 11, "band_gap_eV": 5.1, "band_gap_with_spin_orbit_eV": 4.67, "magnetic_order": "none"}, "run_times": {"this_property": ["HSE06 single point with band energies, 2 runs (14 atoms): 14 s (18 k-points, bands at 7 k-points) and 16 s (12 k-points, bands at 5 k-points) on 16 vCPUs (Intel Xeon).", "HSE06+SOC single point with band energies (14 atoms, 12 k-points, bands at 5 k-points): 1.9 min on 16 vCPUs (Intel Xeon).", "Together these used 38 vCPU-minutes."]}}